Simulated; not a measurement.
{"formula": "CaIrGaAl3", "space_group": "Pmma", "property": "optical response and colour of a metal", "method": {"name": "r²SCAN", "program": "dft", "known_error": "In our tests on 21 metals, its reflectance near 633 nm missed the measured one by 4 percentage points in the median, but by 19 to 28 in copper, TiN and AuAl₂, and in an earlier test by 38 in VN."}, "notes": ["The spectrum is that of independent particles, without local fields or spin–orbit coupling. The free electrons' damping isn't calculated, but taken as 0.1 eV. The transitions between bands are smeared by 0.1 eV, and their lifetimes, which would smooth peaks and dips, are left out.", "A reflectance is a flat surface's at normal incidence, and the colour is that of its mirror reflection in daylight. They and ε are means over polarisations. The film is free-standing and has that mean ε, and the sunlight is AM1.5G. The sphere is far smaller than the wavelength, and a value for a range is a mean over photon energy.", "The lowest plasmon is taken as the first energy at which ε₁ rises through zero with an ε₂ under 2, or under 5 if that zero is sharp. The strongest peak of energy loss can lie far higher. Over 8 eV ε₁ often grazes zero, so the plasmon can be many eV wide, and another zero could have counted. Its energy hasn't been tested against measurement."], "values": {"unscreened_plasma_energy_of_free_electrons_eV": 4.02, "least_unscreened_plasma_energy_over_polarisations_eV": 3.19, "polarisation_of_plasmon_and_onset": "along b", "lowest_plasmon_eV": 15.65, "interband_onset_eV": null, "reflectance_percent": {"450 nm": 57, "550 nm": 55, "633 nm": 53, "650 nm": 51}, "permittivity_at_633_nm": {"ε1": 19, "ε2": 26}, "interband_ε2": {"0.5 eV": 15, "0.75 eV": 12, "1 eV": 9.8, "1.25 eV": 9.3, "1.5 eV": 11, "2 eV": 27, "3 eV": 20, "5 eV": 7.6}, "colour_CIELAB": {"L*": 79, "a*": -1, "b*": -2, "C*": 2}, "sunlight_absorbed_by_an_opaque_piece_percent": 48, "daylight_through_a_10_nm_film_percent": 15, "width_of_hyperbolic_range_eV": 0.0, "absorption_of_a_small_sphere_in_water_um2_per_um3": {"400 to 700 nm": 9.3, "700 to 1350 nm": 5.8}, "mean_interband_ε2_from_800_to_2500_nm": 11}, "structure": {"cell": {"a": 7.809, "b": 4.068, "c": 6.961}, "sites": [["Ca", "2e", 0.25, 0, 0.383], ["Ir", "2e", 0.25, 0, 0.8058], ["Ga", "2f", 0.25, 0.5, 0.0633], ["Al", "2a", 0, 0, 0], ["Al", "4j", 0.0696, 0.5, 0.6988]], "relaxed_in": "r²SCAN", "starting_structure": "a calculated one from the Open Quantum Materials Database"}, "ground_state": {"method": "r²SCAN", "program": "dft", "energy_above_hull_meV_per_atom": 95, "magnetic_order": "none"}, "notes_on_the_results": {"notes": ["The free electrons' plasma energy is 4.02 eV (4.0 along a, 4.8 along b and 3.2 along c). The plasmon is given for light polarised along b, where the crystal conducts best. That polarisation's ε₁ first rises through zero at 1.22 eV, but with an ε₂ of 5.2 that is too damped to count as a plasmon. The lowest zero that is sharp, or has little loss, is the plasmon at 15.65 eV.", "Up to 8 eV, the mean ε₂ of the transitions between bands has a local peak of 28 at 2.4 eV. For light polarised along b, the ε₂ of the transitions between bands is already over 1 at 0.3 eV, the lowest energy that is looked at, so no onset is given. A clear window, in which it stays under 1 just above the plasmon, is looked for only where the plasmon lies under 5 eV.", "At 633 nm, by axis, ε is 18 + 27i along a, 18 + 15i along b and 21 + 36i along c. Depending on the polarisation, it reflects 54% along a, 46% along b and 58% along c, a contrast of 12 points.", "Between 0.5 and 5 eV, a small sphere of it in water absorbs with its most prominent peak at 1.15 eV, where its cross-section for each volume is 10 μm² per μm³ and ε is −3.2 + 5.5i for the polarisation that absorbs most. By 5 eV that cross-section has risen further, to 67. The sphere's plasmon needs ε₁ near −3.5 and a small ε₂.", "From 2.51 eV to 3.24 eV, ε₁ is negative for one polarisation and positive for another, and that is the widest of several such stretches. But to count as hyperbolic it has to be larger in size than ε₂ in both, and no such range is 0.05 eV wide. Within that stretch it comes nearest at 2.88 eV, where ε is −7.3 + 21i along a, 3.7 + 19i along b and −2.9 + 23i along c."]}, "run_times": {"this_property": ["r²SCAN single point with independent-particle optics (12 atoms, 280 k-points, 140-point k-mesh for the optics, 135 bands, k·p interpolation between the k-points): 2.5 min on 4 vCPUs (Intel Xeon)."]}}